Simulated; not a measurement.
{"formula": "Na2Pb3I8", "space_group": "C2/m", "property": "relaxed structure and formation energy", "method": {"name": "r²SCAN+rVV10", "program": "dft"}, "notes": ["The values with spin–orbit coupling rest on a further run, with no atom moved. All the others leave it out. In our tests on four compounds of Pb, formation energies lay 0.12 eV per atom below measured enthalpies on average without the coupling, and 0.03 below with it.", "The hull is built from a list of measured and predicted phases of these elements, in the same method. Most of those were relaxed by a learned potential and then loosely by DFT, which in a few left the potential's cell as it was.", "Without spin–orbit coupling, which lowers free atoms of Tl, Pb, Bi and Po, the cohesive energy is too high.", "A label such as Pb1 counts that element's sites, in the structure's order.", "The formation energy is relative to bcc Na, fcc Pb and solid I₂.", "Our list of phases has no other structure of this formula, so none was compared.", "Without spin–orbit coupling, the gap in r²SCAN+rVV10 of a halide of Tl or Pb is typically about 10% too narrow.", "With spin–orbit coupling a gap in r²SCAN+rVV10 is usually too narrow, so it needn't be nearer the real one than the gap without."], "caution": "Some of these results are doubtful; see the notes after them.", "structure": {"cell": {"a": 14.65, "b": 9.187, "c": 7.907, "beta": 90.87}, "sites": [["Na", "4i", 0.2719, 0, 0.9843], ["Pb", "2a", 0, 0, 0], ["Pb", "4h", 0, 0.2534, 0.5], ["I", "4i", 0.1327, 0, 0.3289], ["I", "4i", 0.374, 0, 0.643], ["I", "8j", 0.1309, 0.2401, 0.833]], "relaxed_in": "r²SCAN+rVV10", "before_relaxation": {"source": "a calculated one from the Alexandria database", "space_group": "C2/m", "cell": {"a": 15.404, "b": 9.293, "c": 8.169, "beta": 96.15}, "sites": [["Na", "4i", 0.2807, 0, 0.9359], ["Pb", "2a", 0, 0, 0], ["Pb", "4h", 0, 0.251, 0.5], ["I", "4i", 0.1224, 0, 0.3492], ["I", "4i", 0.3776, 0, 0.6187], ["I", "8j", 0.1268, 0.238, 0.8513]]}}, "values": {"formation_energy_eV_per_atom": -0.931, "energy_above_hull_meV_per_atom": 29, "cohesive_energy_eV_per_atom": 2.72, "band_gap_eV": 3.04, "gap_is_direct": false, "least_direct_gap_eV": 3.05, "density_g_per_cm3": 5.25, "volume_Å3_per_atom": 40.93, "magnetic_order": "none", "formation_energy_with_spin_orbit_eV_per_atom": -0.866, "band_gap_with_spin_orbit_eV": 2.26, "least_direct_gap_with_spin_orbit_eV": 2.26, "dimensions_of_bonding": 3, "is_polar": false, "nearest_neighbours_Å": {"Na–I": 3.1, "Pb–I": 3.14}, "neighbours": {"Na": "6 I at 3.10 to 3.43 Å [NaI₆ octahedron, uneven bonds, angles 85 to 100°]", "Pb1": "6 I at 3.22 Å [PbI₆ octahedron, angles 87 to 93°]", "Pb2": "6 I (2 at 3.14, 2 at 3.24 and 2 at 3.33 Å) [PbI₆ octahedron, angles 88 to 95°]", "I1": "3 Pb (1 at 3.22 and 2 at 3.33 Å) and 1 Na at 3.43 Å", "I2": "1 Na at 3.10 Å and 2 Pb at 3.14 Å", "I3": "2 Na at 3.12 and 3.24 Å and 2 Pb at 3.22 and 3.24 Å"}, "shortest_distances_of_other_pairs_Å": {"Na–Pb": 3.99}, "lowest_mixture_of_other_formulas": [{"formula": "PbI2", "space_group": "P6_3mc", "share_of_atoms": 0.692, "formation_energy_eV_per_atom": -0.732, "structure_is_from": "the Materials Project"}, {"formula": "NaI", "space_group": "Fm-3m", "share_of_atoms": 0.308, "formation_energy_eV_per_atom": -1.472, "structure_is_from": "the Materials Project"}], "energy_above_that_mixture_meV_per_atom": 29}, "notes_on_the_results": {"notes": ["DFT reaches this structure both by itself and after a learned potential has taken the relaxation's first steps. No distortion of lower symmetry was looked for, except any that an order of spins or orbitals brings, so the crystal may be unstable against one.", "The crystal's relaxation moved far from the starting structure.", "Through its 6 I, Na shares a face with 1 Pb, edges with 2 Na, and corners with 10 Pb. Through its 6 I, Pb1 shares faces with 2 Na, edges with 4 Pb, and corners with 4 Na. Through its 6 I, Pb2 shares edges with 4 Pb, and corners with 8 Na.", "No moments survive from a start with parallel spins.", "The band gap is indirect, from a point near k = (0, 0.67, 0) to the zone-boundary point k = (1, 0, 0). At their nearest, the two edges' k-points lie 0.23 Å⁻¹ apart. The least direct gap lies at the zone-boundary point k = (1, 0, 0). Here k is in the reciprocal axes of the conventional cell."], "on_the_method": {"known_error": "On compounds with a large volume per atom in our tests, it missed measured formation enthalpies by 0.06 eV per atom and volumes by 1.7% on average. Its competing phases and elements may have used any of our builds. Put on one zero, their energies agreed within 0.13 meV per atom in nine of ten, but about one magnetic run in fifty ended in another state."}}, "run_times": {"relaxation_and_ground_state": ["The learned potential PET-MAD, first guess at the structure, which DFT may not use (13 atoms): 12 s on 4 vCPUs (AMD EPYC).", "r²SCAN+rVV10 single point, 3 runs (13 atoms, 18 k-points): from 9 s to 21 s (spin-polarised) on 4 vCPUs (Intel Xeon), summing to 50 s.", "r²SCAN+rVV10 relaxation, 4 runs (13 atoms): from 5 s (18 k-points, 2 steps) to 14 s (18 k-points, 6 steps) on 16 vCPUs, summing to 41 s.", "r²SCAN+rVV10 single point with band energies, 2 runs (13 atoms, 24 k-points): 16 s (bands at 48 k-points) and 50 s (bands at 14 k-points) on 16 vCPUs (Intel Xeon).", "r²SCAN+rVV10+SOC single point with band energies, 2 runs (13 atoms, 18 k-points): 19 s (with a search for the band edges over many further k-points) and 25 s (bands at 9 k-points) on 16 vCPUs (Intel Xeon).", "Together these used 44 vCPU-minutes."]}}